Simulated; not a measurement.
{"title": "CH₃* + H* → CH₂* + H₂(g), at two neighbouring top atoms (C–CH₃ and C–H) on otherwise H-covered 4H-SiC(000-1)", "sort": "elimination from an adsorbed fragment", "process": "epitaxy on 4H-SiC from the vapour, or its doping, pretreatment or contamination", "equation": "CH₃* + H* → CH₂* + H₂(g)", "surface": "H-covered 4H-SiC(000-1): the face that ends in C. Each dangling bond bears H, except at the reacting site. The site is two neighbouring top atoms (C and C), of which the first bears CH₃ and the second H. In the equation, * marks a group on the surface.", "series": [{"series": "elimination from an adsorbed fragment, as the face changes (reaction: CH₃* + H* → CH₂* + H₂(g); crystal: 4H-SiC; cover of the other sites: H)", "what_changes": "the face", "here": "(000-1), at two neighbouring top atoms (C–CH₃ and C–H)"}, {"series": "elimination from an adsorbed fragment, as the reaction changes (crystal: 4H-SiC; face: (000-1); cover of the other sites: H; site: two neighbouring top atoms)", "what_changes": "the reaction", "here": "CH₃* + H* → CH₂* + H₂(g), at two neighbouring top atoms (C–CH₃ and C–H)"}], "method": {"slab": "The slab has 8 atomic layers, and was built at the bulk's r²SCAN+rVV10 lattice constants. Its lowest two layers are held, as is the underside's ending of H. The top's reconstruction and cover were chosen, and weren't tested against others. For this record DFT relaxed all but the 36 held atoms of the slab's 123 (Si₄₈C₄₉H₂₆), in a periodic cell of 10.65 by 10.65 Å at 120° (0.98 nm²) that is 25 Å high. Any DFT that went into making the slab beforehand, as for its lattice constants, was done in our DFT code, another plane-wave PAW code.", "dft": "Plane-wave PAW DFT in VASP 6.6.1, with a cutoff of 500 eV, a 2×2 mesh of k-points shifted from Γ by 0.5 and 0.5 of a step, Gaussian smearing of 0.02 eV and a dipole correction. Each gas is one molecule in a box, at the same cutoff. The PAW datasets are VASP's C_GW_new, H_GW and Si, whose projectors are applied in real space on slabs. Structures were converged on r²SCAN+rVV10's own forces, to 0.03 eV/Å unless a doubt says otherwise, by our optimiser, in which a learned potential only chooses the next point. Each energy is then a single point from a fresh start, with its total moment held at a whole number. Where a closed shell on a slab had orbitals that polarise easily, or a narrow gap, a start with opposed moments was tried too, and a triplet if that won, if the gap was narrow or, in r²SCAN+rVV10, if one atom had filled and empty levels close together. A molecule with a small gap was tried at other total moments. Other methods began from r²SCAN+rVV10's moments, and on a slab kept an open shell's total. The lowest state is given, and that search can miss a lower one. The values in HSE06-D3(BJ), rev-vdW-DF2 and RPBE are such single points on r²SCAN+rVV10's structures, and not those methods' own minima or saddles. RPBE has no dispersion term, so can put a state that dispersion binds, as it does a large adsorbed molecule, far too high. Short launches in RPBE start each run, seed its spins, and print the charges of r²SCAN+rVV10's orbitals, which they then hold still. Their energies and forces, of which VASP can warn, aren't used.", "search": "Paths were searched with the potential PET-MAD (PET-MAD-S 1.6, learned from r²SCAN without spin), with D3(BJ) added. From 6 choices of reacting atoms it relaxed 95 poses with the bonds half made, tried to climb from 3 of them to saddles, and drove the bonds from 10 other starts, and found 9 paths, repeats included. The choices were of these sorts: the group's H leaves with the other site's H; the group's H leaves with the other site's H, and its C atom bonds to that site. 2 of the lowest paths were then tried in DFT. The record gives one that runs downhill from the gas if there is one, and otherwise the lowest, preferring those without side reactions. Each saddle has a negative curvature in DFT, and was followed down on both sides. A lower path, or another reaction altogether, may exist.", "zero_point_terms": "They are harmonic, from the vibrations of 10 atoms at and around the reacting bonds, with all the others held. Each is for r²SCAN+rVV10's own states, and needn't suit a method whose value is between others. DFT's are from central differences of 0.03 Å, which soften the turning of an X–H, so that a free H₂'s or HF's reads up to about 200i cm⁻¹. "}, "known_errors": ["This sort of step hasn't been checked against measurements. Where 17 of our saddles' energies from the gas were set against experiments, mostly for small molecules on silicon and metals, r²SCAN+rVV10 was off by 0.38 eV on average (70% of their mean size), and too low in 16. On the same structures the error was 0.30 eV (55%) in rev-vdW-DF2, 0.28 eV (51%) in RPBE. These checks, and any counts of repeated searches, are from calculations in our DFT code, another code. On our DFT code's structures for 81 cases, VASP's barriers and energies differed from that code's by a mean 0.016 eV in r²SCAN+rVV10 (1.4% of their mean size), by 0.009 eV or less in HSE06-D3(BJ) and RPBE (under 1%), and by 0.031 eV in rev-vdW-DF2 (3%). In the 38 quickest of 64 cases that were repeated whole, r²SCAN+rVV10's values differed by a median 0.013 eV (1%). But three of those searches ended with another path or site, and had values up to fourfold, or 1.5 eV, apart.", "In 94 random steps of this kind, a second search with two to four times the tries found a path more than 0.1 eV lower, or one with no barrier, in 6, where barriers averaged 1.0 eV. Six slower ones hadn't ended, and neither search can find a mechanism that wasn't among its routes.", "In our DFT code, a finer k-mesh moved barriers and reaction energies by under 0.01 eV on average (under 1%), and by 0.17 eV at most.", "Energies are electronic ones, extrapolated to no smearing, with no zero-point, thermal or entropy terms and no spin–orbit coupling. They hold for this slab and coverage, and the slab's size wasn't varied for this case."], "reacting_bonds": {"site_and_mechanism": "the group's H leaves with the other site's H", "bonds_to_form": ["H122–H119"], "bonds_to_break": ["C120–H122", "C1–H119"]}, "outcome": "One saddle was found on the path.", "values": [{"quantity": "barrier", "definition": "The energy of the saddle less that of the surface before the step.", "eV": {"r²SCAN+rVV10": 4.05, "HSE06-D3(BJ)": 4.3, "rev-vdW-DF2": 3.98, "RPBE": 3.98}, "agreement": "The slab's 3 methods with dispersion span 0.32 eV, or 8% of r²SCAN+rVV10's value.", "zero_point_term_to_add_eV": {"r²SCAN+rVV10": -0.34}}, {"quantity": "reverse barrier", "definition": "The energy of the saddle less that of the path's end.", "eV": {"r²SCAN+rVV10": 0.17, "HSE06-D3(BJ)": 0.18, "rev-vdW-DF2": 0.08, "RPBE": 0.23}, "agreement": "The slab's 3 methods with dispersion span 0.10 eV, or 59% of r²SCAN+rVV10's value.", "zero_point_term_to_add_eV": {"r²SCAN+rVV10": 0.04}}, {"quantity": "reaction energy", "definition": "The energy of the products apart less that of the surface before the step. It's negative where the step releases energy. The surface after was relaxed from this path's end, and may not be in its lowest form.", "eV": {"r²SCAN+rVV10": 3.95, "HSE06-D3(BJ)": 4.21, "rev-vdW-DF2": 3.98, "RPBE": 3.74}, "agreement": "The slab's 3 methods with dispersion agree on the sign, and span 0.26 eV, or 7% of r²SCAN+rVV10's value. RPBE, without dispersion, has the same sign as r²SCAN+rVV10.", "zero_point_term_to_add_eV": {"r²SCAN+rVV10": -0.42}}, {"quantity": "reaction energy before anything leaves", "definition": "The energy of the path's end less that of the surface before the step.", "eV": {"r²SCAN+rVV10": 3.88, "HSE06-D3(BJ)": 4.12, "rev-vdW-DF2": 3.9, "RPBE": 3.76}, "agreement": "The slab's 3 methods with dispersion agree on the sign, and span 0.24 eV, or 6% of r²SCAN+rVV10's value. RPBE, without dispersion, has the same sign as r²SCAN+rVV10.", "zero_point_term_to_add_eV": {"r²SCAN+rVV10": -0.38}}, {"quantity": "desorption energy of what leaves", "definition": "The energy of the products apart less that of the path's end. It includes the surface's relaxation afterwards, and no barrier to it was searched for.", "eV": {"r²SCAN+rVV10": 0.07, "HSE06-D3(BJ)": 0.09, "rev-vdW-DF2": 0.08, "RPBE": -0.02}, "agreement": "The slab's 3 methods with dispersion agree on the sign, and span 0.02 eV.", "zero_point_term_to_add_eV": {"r²SCAN+rVV10": -0.04}}], "rate_constants": {"about": "log₁₀ of rates in s⁻¹ over one saddle at one site, by harmonic transition-state theory. Each takes its method's energies, and r²SCAN+rVV10's quantum vibrations of the atoms that the zero-point terms cover, with those under 50 cm⁻¹ raised to that. The spread is that of the methods with dispersion. It isn't the whole error, since tunnelling, other paths, anharmonic motion and the other atoms' entropy are left out. None is given where a barrier is too low for the theory, or from a molecule that the method binds by under 3kT. They haven't been checked against measurements, and aren't rates of growth or etching.", "tables": [{"of": "From the surface before the step over the saddle.", "rates": [{"celsius": 1100, "log10_per_second": {"r²SCAN+rVV10": 1.3, "HSE06-D3(BJ)": 0.3, "rev-vdW-DF2": 1.5, "RPBE": 1.5}, "spread_in_decades": 1.2}, {"celsius": 1350, "log10_per_second": {"r²SCAN+rVV10": 3.5, "HSE06-D3(BJ)": 2.7, "rev-vdW-DF2": 3.7, "RPBE": 3.7}, "spread_in_decades": 1.0}, {"celsius": 1600, "log10_per_second": {"r²SCAN+rVV10": 5.1, "HSE06-D3(BJ)": 4.5, "rev-vdW-DF2": 5.3, "RPBE": 5.3}, "spread_in_decades": 0.8}]}]}, "notes": ["A separate search over sites and conformers found no product of this equation alone that lies more than 0.05 eV below this path's.", "HSE06-D3(BJ)'s exact exchange is on VASP's coarser grid (PRECFOCK = Fast). "], "states": {"about": "All of these are r²SCAN+rVV10's, unless a key names another method. An atom's number is its place in the cell, and a bonded neighbour is any atom within about 1.3 times the sum of the covalent radii, which at a saddle can be a mere contact. Energies count from the surface before the step, with any arriving gas far away. An imaginary wavenumber is from DFT's curvature along a direction that the optimiser's model gave, so its size is roughly a lower limit. Stiff vibrations are the harmonic ones above 1300 cm⁻¹, of the atoms around the reacting bonds alone. An atom's moment is that within its Voronoi cell. A slab's gap and edges are those of the whole thin slab at its k-points, surface states and underside included, so they aren't the material's own. Those points omit Γ, so they can overstate even the slab's gap, and serve only to compare states. Where a molecule has no bound empty level, its LUMO is a state of its box. The dipole is the whole cell's, and is positive where its positive end is on top. Bader's charges are from VASP's smooth valence density, in basins that critic2 found, and in tests lay up to 0.23 e from those of our DFT code (about 6% of Si's, and 10% of H's). ", "in_order": [{"state": "the surface before the step", "is": "a minimum", "energy_eV": 0.0, "lengths_Å": {"H122–H119": 2.46, "C120–H122": 1.1, "C1–H119": 1.1}, "stiff_vibrations_per_cm": [1381, 1482, 1484, 2980, 2994, 3041, 3043], "bonded_neighbours_Å": {"C1": "H119 1.10, Si23 1.87, Si13 1.87, Si16 1.87", "H119": "C1 1.10", "C120": "H121 1.10, H122 1.10, H123 1.10, C6 1.55", "H122": "C120 1.10"}, "bader_charges_e": {"C1": -2.1, "H119": 0.01, "C120": 0.13, "H122": -0.04}, "gap_eV": {"r²SCAN+rVV10": 3.23, "HSE06-D3(BJ)": 3.8}, "band_edges_from_the_vacuum_eV": {"r²SCAN+rVV10": {"highest_filled": -4.23, "lowest_empty": -1.0}, "HSE06-D3(BJ)": {"highest_filled": -4.58, "lowest_empty": -0.78}}, "dipole_e_Å": 1.09}, {"state": "the path's start", "is": "a minimum", "energy_eV": 0.0, "lengths_Å": {"H122–H119": 2.45, "C120–H122": 1.1, "C1–H119": 1.1}}, {"state": "the saddle", "is": "a saddle", "energy_eV": 4.05, "lengths_Å": {"H122–H119": 0.78, "C120–H122": 2.23, "C1–H119": 2.04}, "angles_deg": {"C120–H122–H119": 122, "C1–H119–H122": 142}, "imaginary_wavenumber_per_cm": 377, "stiff_vibrations_per_cm": [1456, 3089, 3172, 3665], "bonded_neighbours_Å": {"C1": "Si16 1.83, Si23 1.83, Si13 1.84", "H119": "H122 0.78", "C120": "H121 1.09, H123 1.09, C6 1.46", "H122": "H119 0.78"}, "bader_charges_e": {"C1": -2.25, "H119": 0.0, "C120": -0.08, "H122": -0.02}, "moments_muB": {"cell": 0.0, "C1": -0.56, "C120": 0.54}, "gap_eV": {"r²SCAN+rVV10": 1.02, "HSE06-D3(BJ)": 1.55}, "dipole_e_Å": 0.99}, {"state": "the path's end", "is": "a minimum", "energy_eV": 3.88, "lengths_Å": {"H122–H119": 0.75, "C120–H122": 4.38, "C1–H119": 2.79}, "stiff_vibrations_per_cm": [1458, 3086, 3172, 4300], "bonded_neighbours_Å": {"C1": "Si13 1.84, Si16 1.84, Si23 1.85", "H119": "H122 0.75", "C120": "H123 1.09, H121 1.09, C6 1.47", "H122": "H119 0.75"}, "bader_charges_e": {"C1": -2.21, "H119": 0.03, "C120": -0.05, "H122": -0.04}, "moments_muB": {"cell": 0.0, "C1": -0.7, "C120": 0.61}, "gap_eV": {"r²SCAN+rVV10": 0.93, "HSE06-D3(BJ)": 1.59}, "dipole_e_Å": 0.97}, {"state": "the surface after the step", "is": "a minimum", "stiff_vibrations_per_cm": [1457, 3086, 3173], "bonded_neighbours_Å": {"C1": "Si13 1.84, Si16 1.84, Si23 1.84", "C120": "H123 1.09, H121 1.09, C6 1.47"}, "bader_charges_e": {"C1": -2.21, "C120": -0.12}, "moments_muB": {"cell": 0.0, "C1": -0.72, "C120": 0.61}, "gap_eV": {"r²SCAN+rVV10": 0.96, "HSE06-D3(BJ)": 1.61}, "band_edges_from_the_vacuum_eV": {"r²SCAN+rVV10": {"highest_filled": -4.05, "lowest_empty": -3.08}, "HSE06-D3(BJ)": {"highest_filled": -4.41, "lowest_empty": -2.8}}, "dipole_e_Å": 0.98}, {"state": "the leaving gas", "is": "a molecule of H₂", "lengths_Å": {"H122–H119": 0.74}, "stiff_vibrations_per_cm": [4379], "bonded_neighbours_Å": {"H119": "H122 0.74", "H122": "H119 0.74"}, "bader_charges_e": {"H119": 0.02, "H122": -0.02}, "homo_lumo_gap_eV": {"r²SCAN+rVV10": 10.86, "HSE06-D3(BJ)": 11.46}}]}, "structures": {"about": "Positions in Å of the reacting groups and the atoms that hold them, with the vacuum along +z. The slab is periodic in its plane, so two bonded atoms may be printed a cell apart. The minima and saddles are r²SCAN+rVV10's.", "the path's start": "C1 3.55 0.00 15.64; C6 3.55 3.08 15.70; Si13 1.77 0.00 15.04; Si16 4.44 1.54 15.05; Si23 4.44 -1.54 15.04; H119 3.55 -0.02 16.74; C120 3.55 3.08 17.24; H121 3.03 3.96 17.65; H122 3.05 2.19 17.66; H123 4.56 3.09 17.66", "the saddle": "C1 3.55 0.00 15.50; C6 3.54 3.08 15.72; Si13 1.77 0.00 15.04; Si16 4.45 1.53 15.05; Si23 4.45 -1.55 15.06; H119 3.52 0.50 17.47; C120 3.59 3.20 17.18; H121 2.69 3.34 17.78; H122 3.52 1.11 17.95; H123 4.53 3.28 17.71", "the path's end": "C1 3.55 0.00 15.50; C6 3.54 3.06 15.70; Si13 1.76 0.00 15.06; Si16 4.45 1.55 15.05; Si23 4.44 -1.55 15.05; H119 3.70 -0.63 18.21; C120 3.57 3.06 17.17; H121 2.78 3.51 17.76; H122 3.76 -0.97 18.87; H123 4.43 2.69 17.72"}, "run_times": ["relaxations with the learned potential PET-MAD and D3(BJ) (123 atoms): 30 s on 8 vCPUs (AMD EPYC).", "search for the step's paths with the learned potential PET-MAD and D3(BJ) (123 atoms): 2,275 s on 16 vCPUs (AMD EPYC).", "r²SCAN+rVV10 relaxation in VASP, with the learned potential PET-MAD choosing the steps, 5 runs (121 to 123 atoms): 695 to 2,643 s each on 32 vCPUs (AMD EPYC, Intel Xeon).", "r²SCAN+rVV10 single point in VASP, after a rough start in RPBE, 9 runs (121 to 123 atoms): 319 to 2,899 s each on 32 vCPUs (AMD EPYC, Intel Xeon).", "r²SCAN+rVV10 search for saddles and their ends in VASP, with the learned potential PET-MAD choosing the steps (123 atoms): 21,135 s on 32 vCPUs (AMD EPYC).", "r²SCAN+rVV10 relaxation of a molecule in VASP, with the learned potential PET-MAD choosing the steps (2 atoms): 115 s on 8 vCPUs (AMD EPYC).", "r²SCAN+rVV10 single point of a molecule in VASP, after a rough start in RPBE (2 atoms): 151 s on 8 vCPUs (AMD EPYC).", "rev-vdW-DF2 single point of a molecule in VASP, after a rough start in RPBE (2 atoms): 64 s on 8 vCPUs (AMD EPYC).", "RPBE single point of a molecule in VASP, after a rough start in RPBE (2 atoms): 31 s on 8 vCPUs (AMD EPYC).", "HSE06-D3(BJ) single point of a molecule in VASP, after a rough start in RPBE (2 atoms): 46 s on 8 vCPUs (AMD EPYC).", "rev-vdW-DF2 single point in VASP, after a rough start in RPBE (123 atoms): 593 s on 16 vCPUs (Intel Xeon).", "RPBE single point in VASP, after a rough start in RPBE (123 atoms): 228 s on 16 vCPUs (Intel Xeon).", "HSE06-D3(BJ) single point in VASP, after a rough start in RPBE, 4 runs (121 to 123 atoms): 1,890 to 11,574 s each on 32 vCPUs (Intel Xeon).", "rev-vdW-DF2 single point in VASP, after a rough start in RPBE, 3 runs (121 to 123 atoms): 374 to 679 s each on 32 vCPUs (AMD EPYC, Intel Xeon).", "RPBE single point in VASP, after a rough start in RPBE, 3 runs (121 to 123 atoms): 353 to 747 s each on 32 vCPUs (AMD EPYC, Intel Xeon).", "r²SCAN+rVV10 force constants by finite differences in VASP, 4 runs (121 to 123 atoms): 6,069 to 11,714 s each on 32 vCPUs (AMD EPYC, Intel Xeon).", "r²SCAN+rVV10 force constants by finite differences in VASP (2 atoms): 512 s on 8 vCPUs (AMD EPYC).", "search for the lowest product with the learned potential PET-MAD and D3(BJ) (123 atoms): 177 s on 16 vCPUs (Intel Xeon)."]}